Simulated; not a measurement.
{"material": "amorphous SiO₂/largely crystalline HfO₂ with an oxide layer of 75% La and 25% Li", "family": "dipole layers between amorphous silica and largely crystalline hafnia", "design": {"dopant": "La", "codopant": "Li", "share": 25}, "added_cations_1e14_per_cm2": {"La": 5.44, "Li": 1.81}, "method": "Learned potentials made this structure. NEP89 quenched the two films, and PET-MAD relaxed them, and then, with every mass set to 25 u, melted the middle of the stack at 5000 K, held it at 3200 K for 4.5 ps, cooled it to 1400 K in 9 ps and then to 100 K, and relaxed it. r²SCAN at 500 eV (PAW, Γ point, dipole correction) then relaxed it for up to 12 steps, towards 0.12 eV/Å. Atoms tagged 0 stayed where the potentials put them, and those tagged 2 moved as one body. The undoped stacks' and crystalline oxides' values were calculated beforehand in the DFT code, with the same PAW files. A threshold shift is the vacuum step of a blank, which is the same stack with a layer of HfO₂, less this stack's.", "check_against_measurements": "This method missed its check: for six elements, differences between mean shifts were 0.32 V off, where 0.25 was allowed and predicting no change gives 0.44. That supports a large change's direction, and not its size. The other quantities are unchecked. No measured shift was compared for Li.", "limits": "There is no silicon channel, gate metal or fixed charge, and the layer was put at the interface by hand. The potentials have no explicit long-range electrostatics. PET-MAD's energies favour large dipoles more than r²SCAN's do, so it probably exaggerates differences between layers. The slab's free faces can set its gap. The melt's height is fixed by an assumed volume for each oxide, which the added thickness mostly repeats.", "note": "This is one small glass. Its step scatters from glass to glass by 0.6 to 1.2 V, depending on the layer, so only the mean of many is a prediction. A state's shares are as the DFT code divides it among the atoms, and another division would give other shares.", "zero_of_the_shifts": "The blank only adds HfO₂ to HfO₂, which should shift nothing, yet its vacuum step lies 0.26 ± 0.05 V from that of the stack with no layer, for an unknown cause. So the zero of these shifts is unsure by about that much, and those from the blank were mostly more negative than the measured ones.", "threshold_shift_of_all_cells_V": {"mean": -0.738, "standard_error": 0.068, "cells": 127, "mean_from_the_stack_with_no_layer": -0.471}, "r2SCAN": {"vacuum_step_hafnia_less_silica_eV": -0.65, "slab_gap_eV": 3.664, "highest_filled_state_shares": {"Si": 0.0, "O": 0.94, "Hf": 0.05, "La": 0.0, "Li": 0.01}, "lowest_empty_state_shares": {"Si": 0.0, "O": 0.11, "Hf": 0.02, "La": 0.87, "Li": 0.0}, "threshold_shift_V": -0.951, "largest_force_left_eV_per_angstrom": 0.118, "dopants": {"La": {"effective_coordination_number": 5.15, "oxygen_bond_angstrom": 2.436, "share_of_its_oxygens_on_Si": 0.63, "share_of_its_oxygens_on_Hf": 0.63}, "Li": {"effective_coordination_number": 3.6, "oxygen_bond_angstrom": 1.99, "share_of_its_oxygens_on_Si": 0.5, "share_of_its_oxygens_on_Hf": 0.62}}, "Si_O_Si_bridges": 37, "oxygens_on_one_Si": 22, "O_O_bonds": 0}, "structure_from_the_learned_potentials": {"cell_angstrom": [10.5, 10.5, 29.0], "elements": "Si Si Si Si O Si O O O O O O O O Si O Si O O O O Si Si O Si O Si Si O Si O Si O O Si O O Si Si O Si O O O Si O Si O O O O O O O O Si O O O Si O O O O O O Si O O O Si O O O O Hf Hf Hf O O Hf O Hf O Hf O O Hf O O Hf Hf O O Hf Hf O O Hf Hf O O O O Hf O O Hf O Hf O O Hf O O O O O O O Hf O O O O Hf Hf O O O O O Hf Hf O O O O O O O O Hf Hf O O O O La La Li O O Li O La La O La O O La", "tags": "101101010100101010011001100100000010100100011100110111110010110101011110122222222111122111122121111111221112212121212212111211212211122212122222111111111111111111", "positions_angstrom": [[3.269, 4.949, 11.93], [0.029, 0.477, 6.273], [4.8, 2.75, 13.721], [1.372, 1.011, 9.926], [0.359, 4.674, 5.634], [9.519, 2.608, 11.05], [9.82, 3.483, 7.656], [8.961, 1.45, 12.001], [0.684, 6.24, 7.844], [7.818, 6.134, 14.418], [0.181, 1.954, 5.622], [3.672, 9.9, 7.925], [10.164, 7.696, 10.048], [10.15, 7.222, 5.645], [4.727, 3.872, 9.58], [7.643, 7.976, 5.723], [10.239, 6.364, 9.191], [6.54, 6.491, 7.521], [8.519, 3.264, 5.353], [3.288, 4.256, 10.398], [1.724, 4.944, 12.474], [5.299, 6.483, 8.533], [2.772, 0.63, 7.324], [4.149, 4.037, 12.908], [9.076, 6.939, 13.789], [7.267, 3.893, 7.575], [9.726, 9.904, 8.794], [0.842, 2.991, 15.208], [4.418, 3.445, 8.024], [9.18, 8.419, 6.149], [9.658, 9.838, 5.474], [4.358, 3.107, 6.454], [4.987, 6.878, 5.442], [2.139, 1.494, 8.552], [4.478, 6.634, 16.966], [1.559, 10.446, 6.482], [3.42, 8.846, 10.524], [0.732, 6.16, 6.214], [6.57, 6.749, 5.932], [5.271, 7.985, 9.077], [3.713, 6.039, 6.105], [9.44, 8.628, 7.768], [3.912, 6.239, 7.709], [5.36, 10.499, 9.803], [4.418, 9.339, 9.302], [1.939, 3.57, 16.217], [8.556, 4.02, 8.53], [9.779, 0.637, 7.718], [4.141, 1.31, 13.257], [9.98, 6.414, 12.505], [2.232, 6.563, 5.712], [0.388, 2.295, 10.187], [5.492, 5.318, 9.615], [2.59, 8.783, 12.965], [8.451, 3.102, 9.889], [0.254, 5.15, 11.857], [7.074, 5.351, 5.282], [8.817, 5.601, 8.853], [4.673, 2.978, 15.306], [9.993, 3.36, 6.045], [0.496, 5.287, 10.238], [5.2, 8.577, 12.635], [3.708, 4.437, 5.757], [0.694, 10.075, 9.548], [3.584, 1.677, 6.365], [9.805, 3.86, 12.049], [7.146, 3.866, 5.951], [6.355, 2.561, 13.256], [1.939, 0.694, 11.403], [8.691, 10.09, 10.002], [3.761, 8.175, 11.982], [5.812, 2.971, 5.72], [0.613, 0.032, 20.13], [0.783, 6.597, 23.665], [7.786, 6.597, 23.658], [4.286, 10.478, 22.187], [6.035, 2.642, 23.288], [7.786, 10.48, 22.189], [6.035, 4.113, 21.895], [9.538, 6.642, 21.702], [9.535, 2.642, 23.294], [2.348, 9.79, 18.561], [2.32, 0.502, 13.343], [5.943, 0.052, 17.936], [0.322, 9.068, 18.685], [6.037, 6.641, 21.702], [9.536, 4.113, 21.904], [3.816, 3.351, 17.142], [8.482, 8.354, 13.277], [4.382, 5.767, 20.107], [4.078, 9.987, 17.52], [7.786, 5.228, 22.185], [7.782, 3.79, 23.715], [2.764, 4.068, 18.665], [0.786, 5.23, 22.19], [9.006, 5.469, 16.196], [0.672, 10.022, 14.214], [0.791, 5.059, 20.164], [9.932, 10.391, 15.866], [2.312, 1.156, 19.505], [9.03, 8.055, 19.13], [4.525, 6.956, 15.367], [2.532, 1.393, 21.705], [2.534, 9.366, 21.904], [9.438, 1.423, 19.522], [5.124, 7.964, 17.732], [0.505, 8.842, 16.707], [0.784, 10.48, 22.191], [6.037, 1.39, 21.705], [6.938, 4.349, 18.255], [2.532, 6.644, 21.707], [8.156, 0.128, 15.086], [4.286, 5.229, 22.186], [5.121, 5.171, 17.315], [4.287, 6.595, 23.66], [7.627, 6.226, 17.48], [9.534, 9.364, 21.899], [4.286, 3.788, 23.713], [4.297, 0.456, 20.042], [6.036, 9.362, 21.898], [6.136, 1.282, 19.476], [9.584, 0.167, 17.928], [7.888, 2.663, 19.18], [0.785, 1.348, 23.666], [10.136, 4.082, 14.907], [9.76, 6.183, 19.477], [2.535, 2.642, 23.291], [7.76, 0.137, 20.091], [7.784, 9.039, 23.715], [0.782, 9.04, 23.716], [1.026, 7.36, 19.33], [10.388, 1.801, 15.857], [2.575, 5.895, 19.434], [2.534, 7.892, 23.292], [4.286, 9.037, 23.714], [0.786, 3.79, 23.718], [7.849, 3.792, 16.538], [7.786, 1.347, 23.664], [10.208, 5.289, 17.735], [4.285, 1.346, 23.66], [2.536, 4.115, 21.902], [9.535, 1.393, 21.708], [6.036, 7.891, 23.288], [9.534, 7.891, 23.288], [2.909, 6.639, 17.43], [3.68, 6.521, 11.897], [3.337, 1.449, 17.698], [3.609, 9.626, 15.662], [8.208, 2.457, 14.585], [6.724, 7.74, 19.511], [0.976, 3.832, 18.067], [5.458, 2.938, 18.462], [10.113, 6.95, 15.045], [1.587, 3.91, 9.378], [1.531, 2.227, 13.938], [6.231, 8.309, 14.56], [6.564, 1.065, 11.228], [0.687, 2.303, 19.1], [2.013, 7.869, 15.257], [5.528, 2.794, 10.379], [7.796, 5.442, 19.925], [10.039, 9.242, 11.755]]}, "structure_after_r2SCAN": {"cell_angstrom": [10.5, 10.5, 29.0], "elements": "Si Si Si Si O Si O O O O O O O O Si O Si O O O O Si Si O Si O Si Si O Si O Si O O Si O O Si Si O Si O O O Si O Si O O O O O O O O Si O O O Si O O O O O O Si O O O Si O O O O Hf Hf Hf O O Hf O Hf O Hf O O Hf O O Hf Hf O O Hf Hf O O Hf Hf O O O O Hf O O Hf O Hf O O Hf O O O O O O O Hf O O O O Hf Hf O O O O O Hf Hf O O O O O O O O Hf Hf O O O O La La Li O O Li O La La O La O O La", "tags": "101101010100101010011001100100000010100100011100110111110010110101011110122222222111122111122121111111221112212121212212111211212211122212122222111111111111111111", "positions_angstrom": [[3.32, 4.935, 11.841], [0.029, 0.477, 6.273], [4.93, 2.764, 13.508], [1.431, 0.984, 9.953], [0.359, 4.674, 5.634], [9.577, 2.598, 11.022], [9.82, 3.483, 7.656], [9.049, 1.441, 11.985], [0.684, 6.24, 7.844], [7.867, 6.092, 14.166], [0.181, 1.954, 5.622], [3.672, 9.9, 7.925], [10.23, 7.698, 10.012], [10.15, 7.222, 5.645], [4.76, 3.86, 9.56], [7.643, 7.976, 5.723], [10.256, 6.352, 9.188], [6.54, 6.491, 7.521], [8.519, 3.264, 5.353], [3.304, 4.201, 10.344], [1.793, 4.925, 12.433], [5.299, 6.483, 8.533], [2.772, 0.63, 7.324], [4.268, 4.098, 12.81], [9.098, 6.94, 13.565], [7.267, 3.893, 7.575], [9.726, 9.904, 8.794], [0.951, 3.016, 15.027], [4.418, 3.445, 8.024], [9.18, 8.419, 6.149], [9.658, 9.838, 5.474], [4.358, 3.107, 6.454], [4.987, 6.878, 5.442], [2.139, 1.494, 8.552], [4.554, 6.741, 16.599], [1.559, 10.446, 6.482], [3.336, 8.773, 10.392], [0.732, 6.16, 6.214], [6.57, 6.749, 5.932], [5.301, 7.987, 9.063], [3.713, 6.039, 6.105], [9.44, 8.628, 7.768], [3.912, 6.239, 7.709], [5.308, 10.471, 9.82], [4.402, 9.313, 9.273], [2.041, 3.659, 16.012], [8.556, 4.02, 8.53], [9.779, 0.637, 7.718], [4.294, 1.349, 12.988], [10.086, 6.421, 12.372], [2.232, 6.563, 5.712], [0.455, 2.284, 10.192], [5.501, 5.318, 9.609], [2.53, 8.667, 12.816], [8.489, 3.077, 9.874], [0.33, 5.117, 11.792], [7.074, 5.351, 5.282], [8.817, 5.601, 8.853], [4.825, 2.935, 15.104], [9.993, 3.36, 6.045], [0.543, 5.24, 10.177], [5.158, 8.64, 12.446], [3.708, 4.437, 5.757], [0.71, 10.082, 9.512], [3.584, 1.677, 6.365], [9.849, 3.858, 12.009], [7.146, 3.866, 5.951], [6.487, 2.62, 13.048], [1.99, 0.606, 11.404], [8.705, 10.111, 10.001], [3.731, 8.135, 11.842], [5.812, 2.971, 5.72], [0.789, 0.099, 19.82], [0.972, 6.667, 23.342], [7.975, 6.666, 23.335], [4.475, 10.548, 21.864], [6.224, 2.712, 22.965], [7.974, 10.55, 21.866], [6.224, 4.183, 21.572], [9.727, 6.711, 21.379], [9.724, 2.712, 22.971], [2.496, 9.872, 18.185], [2.546, 0.437, 13.412], [5.987, 0.233, 17.506], [0.416, 9.134, 18.425], [6.226, 6.71, 21.379], [9.725, 4.183, 21.581], [3.938, 3.473, 16.869], [8.502, 8.346, 13.047], [4.618, 5.989, 19.706], [4.129, 10.166, 17.058], [7.975, 5.298, 21.862], [7.97, 3.86, 23.392], [2.935, 4.208, 18.416], [0.975, 5.3, 21.867], [9.073, 5.499, 15.96], [0.69, 10.018, 13.998], [0.964, 5.146, 19.847], [9.99, 10.419, 15.638], [2.468, 1.21, 19.199], [9.146, 8.11, 18.84], [4.492, 7.065, 15.003], [2.721, 1.463, 21.382], [2.723, 9.436, 21.581], [9.587, 1.526, 19.227], [5.224, 8.115, 17.252], [0.566, 8.866, 16.462], [0.972, 10.55, 21.868], [6.226, 1.46, 21.382], [7.03, 4.408, 18.014], [2.721, 6.714, 21.384], [8.216, 0.12, 14.861], [4.474, 5.298, 21.863], [5.218, 5.285, 16.934], [4.476, 6.665, 23.337], [7.695, 6.3, 17.218], [9.724, 9.434, 21.576], [4.475, 3.858, 23.39], [4.468, 0.504, 19.725], [6.225, 9.432, 21.575], [6.277, 1.33, 19.13], [9.706, 0.238, 17.674], [8.02, 2.743, 18.871], [0.974, 1.417, 23.342], [10.256, 4.114, 14.71], [9.908, 6.266, 19.204], [2.724, 2.712, 22.968], [7.91, 0.226, 19.759], [7.973, 9.108, 23.392], [0.971, 9.11, 23.393], [1.173, 7.456, 19.061], [10.47, 1.827, 15.635], [2.743, 6.034, 19.142], [2.723, 7.962, 22.969], [4.475, 9.107, 23.391], [0.975, 3.86, 23.395], [7.92, 3.846, 16.307], [7.975, 1.417, 23.341], [10.322, 5.37, 17.453], [4.474, 1.416, 23.336], [2.724, 4.184, 21.578], [9.724, 1.463, 21.385], [6.225, 7.96, 22.965], [9.723, 7.961, 22.965], [3.006, 6.751, 17.129], [3.724, 6.497, 11.743], [3.446, 1.569, 17.406], [3.438, 9.987, 15.183], [8.292, 2.484, 14.384], [6.768, 7.718, 19.164], [1.13, 3.956, 17.867], [5.546, 3.047, 18.231], [10.103, 7.023, 14.846], [1.611, 3.835, 9.323], [1.727, 2.192, 13.849], [6.356, 8.319, 14.274], [6.659, 1.031, 11.106], [0.851, 2.368, 18.805], [1.962, 7.798, 15.02], [5.598, 2.784, 10.306], [7.956, 5.5, 19.637], [10.266, 9.291, 11.736]]}, "run_times": ["melt and quench of 2 cells with the learned potential PET-MAD, 64 runs (162 atoms): 2,010 to 5,324 s each on 4 vCPUs (AMD EPYC, Intel Xeon).", "r²SCAN relaxation, 127 runs (162 atoms): 122 to 1,111 s each on 16 vCPUs (AMD EPYC, Intel Xeon).", "HSE06 single point, 4 runs (162 atoms): 418 to 564 s each on 16 vCPUs (AMD EPYC)."]}